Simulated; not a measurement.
{"formula": "La2Pt4GeP3", "space_group": "P-4m2", "property": "optical response and colour of a metal", "method": {"name": "r²SCAN", "program": "dft", "known_error": "In our tests on 21 metals, its reflectance near 633 nm missed the measured one by 4 percentage points in the median, but by 19 to 28 in copper, TiN and AuAl₂, and in an earlier test by 38 in VN."}, "notes": ["The spectrum is that of independent particles, without local fields or spin–orbit coupling. The free electrons' damping isn't calculated, but taken as 0.1 eV. The transitions between bands are smeared by 0.1 eV, and their lifetimes, which would smooth peaks and dips, are left out.", "A reflectance is a flat surface's at normal incidence, and the colour is that of its mirror reflection in daylight. They and ε are means over polarisations. The film is free-standing and has that mean ε, and the sunlight is AM1.5G. The sphere is far smaller than the wavelength, and a value for a range is a mean over photon energy.", "r²SCAN misplaces the f levels of La, so the transitions from or to them are unreliable.", "The lowest plasmon is taken as the first energy at which ε₁ rises through zero with an ε₂ under 2, or under 5 if that zero is sharp. The strongest peak of energy loss can lie far higher. Over 8 eV ε₁ often grazes zero, so the plasmon can be many eV wide, and another zero could have counted. Its energy hasn't been tested against measurement."], "structure": {"cell": {"a": 4.332, "c": 9.774}, "sites": [["La", "2g", 0, 0.5, 0.2485], ["Pt", "1a", 0, 0, 0], ["Pt", "1b", 0.5, 0.5, 0], ["Pt", "2g", 0, 0.5, 0.6241], ["Ge", "1c", 0.5, 0.5, 0.5], ["P", "1d", 0, 0, 0.5], ["P", "2g", 0, 0.5, 0.8695]], "relaxed_in": "r²SCAN", "starting_structure": "a calculated one from the Alexandria database"}, "values": {"unscreened_plasma_energy_of_free_electrons_eV": 4.0, "least_unscreened_plasma_energy_over_polarisations_eV": 2.99, "polarisation_of_plasmon_and_onset": "across c", "lowest_plasmon_eV": 15.35, "interband_onset_eV": null, "reflectance_percent": {"450 nm": 45, "550 nm": 44, "633 nm": 43, "650 nm": 43}, "permittivity_at_633_nm": {"ε1": 5.6, "ε2": 14}, "interband_ε2": {"0.5 eV": 34, "0.75 eV": 29, "1 eV": 22, "1.25 eV": 18, "1.5 eV": 14, "2 eV": 14, "3 eV": 12, "5 eV": 8.9}, "colour_CIELAB": {"L*": 72, "a*": -1, "b*": -1, "C*": 1}, "sunlight_absorbed_by_an_opaque_piece_percent": 49, "daylight_through_a_10_nm_film_percent": 30, "width_of_hyperbolic_range_eV": 0.0, "absorption_of_a_small_sphere_in_water_um2_per_um3": {"400 to 700 nm": 15, "700 to 1350 nm": 8.0}, "mean_interband_ε2_from_800_to_2500_nm": 23}, "ground_state": {"method": "r²SCAN", "program": "dft", "energy_above_hull_meV_per_atom": 93, "magnetic_order": "none"}, "notes_on_the_results": {"notes": ["The free electrons' plasma energy is 4.00 eV (4.4 across c and 3.0 along c). The plasmon is given for light polarised across c, where the crystal conducts best. That polarisation's ε₁ first rises through zero at 1.55 eV, but with an ε₂ of 13 that is too damped to count as a plasmon. The lowest zero that is sharp, or has little loss, is the plasmon at 15.35 eV.", "For light polarised across c, the ε₂ of the transitions between bands is already over 1 at 0.3 eV, the lowest energy that is looked at, so no onset is given. A clear window, in which it stays under 1 just above the plasmon, is looked for only where the plasmon lies under 5 eV.", "At 633 nm, depending on the polarisation, it reflects 42% across c and 46% along c, a contrast of 4 points.", "The absorption of a small sphere of it in water has no strong, clear peak between 0.5 and 5 eV, but rises to 46 μm² per μm³ by 5 eV. The sphere's plasmon needs ε₁ near −3.5 and a small ε₂.", "From 1.01 eV to 1.28 eV, ε₁ is negative for one polarisation and positive for another, and that is the widest of several such stretches. But to count as hyperbolic it has to be larger in size than ε₂ in both, and no such range is 0.05 eV wide. Within that stretch it comes nearest at 1.12 eV, where ε is −9.8 + 19i across c and 3.4 + 23i along c."]}, "run_times": {"this_property": ["r²SCAN single point with independent-particle optics (10 atoms, 294 k-points, 147-point k-mesh for the optics, 161 bands, k·p interpolation between the k-points): 1.8 min on 4 vCPUs (AMD EPYC)."]}}